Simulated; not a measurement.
{"formula": "Y5PtIn2", "space_group": "Pbam", "property": "optical response and colour of a metal", "method": {"name": "r²SCAN", "program": "dft", "known_error": "In our tests on 21 metals, its reflectance near 633 nm missed the measured one by 4 percentage points in the median, but by 19 to 28 in copper, TiN and AuAl₂, and in an earlier test by 38 in VN."}, "notes": ["The spectrum is that of independent particles, without local fields or spin–orbit coupling. The free electrons' damping isn't calculated, but taken as 0.1 eV. The transitions between bands are smeared by 0.1 eV, and their lifetimes, which would smooth peaks and dips, are left out.", "A reflectance is a flat surface's at normal incidence, and the colour is that of its mirror reflection in daylight. They and ε are means over polarisations. The film is free-standing and has that mean ε, and the sunlight is AM1.5G. The sphere is far smaller than the wavelength, and a value for a range is a mean over photon energy.", "The lowest plasmon is taken as the first energy at which ε₁ rises through zero with an ε₂ under 2, or under 5 if that zero is sharp. The strongest peak of energy loss can lie far higher. Over 8 eV ε₁ often grazes zero, so the plasmon can be many eV wide, and another zero could have counted. Its energy hasn't been tested against measurement."], "values": {"unscreened_plasma_energy_of_free_electrons_eV": 2.03, "least_unscreened_plasma_energy_over_polarisations_eV": 1.51, "polarisation_of_plasmon_and_onset": "along a", "lowest_plasmon_eV": 12.36, "interband_onset_eV": null, "reflectance_percent": {"450 nm": 41, "550 nm": 52, "633 nm": 57, "650 nm": 57}, "permittivity_at_633_nm": {"ε1": -4.5, "ε2": 17}, "interband_ε2": {"0.5 eV": 60, "0.75 eV": 39, "1 eV": 36, "1.25 eV": 30, "1.5 eV": 20, "2 eV": 16, "3 eV": 8.8, "5 eV": 7.1}, "plasmonic_quality_−ε1/ε2_at_633_nm": 0.27, "colour_CIELAB": {"L*": 77, "a*": 2, "b*": 10, "C*": 10}, "sunlight_absorbed_by_an_opaque_piece_percent": 45, "daylight_through_a_10_nm_film_percent": 35, "width_of_hyperbolic_range_eV": 0.0, "absorption_of_a_small_sphere_in_water_um2_per_um3": {"400 to 700 nm": 23, "700 to 1350 nm": 6.1}, "mean_interband_ε2_from_800_to_2500_nm": 35}, "structure": {"cell": {"a": 7.376, "b": 12.563, "c": 4.762}, "sites": [["Y", "2a", 0, 0, 0], ["Y", "4g", 0.1353, 0.2899, 0], ["Y", "4h", 0.1812, 0.5784, 0.5], ["Pt", "2c", 0, 0.5, 0], ["In", "4h", 0.0877, 0.8349, 0.5]], "relaxed_in": "r²SCAN", "starting_structure": "a calculated one from the Alexandria database"}, "ground_state": {"method": "r²SCAN", "program": "dft", "energy_above_hull_meV_per_atom": 38, "magnetic_order": "none"}, "notes_on_the_results": {"notes": ["The free electrons' plasma energy is 2.03 eV (2.4 along a, 1.5 along b and 2.1 along c). The plasmon is given for light polarised along a, where the crystal conducts best. That polarisation's ε₁ first rises through zero at 1.56 eV, but with an ε₂ of 18 that is too damped to count as a plasmon. The lowest zero that is sharp, or has little loss, is the plasmon at 12.36 eV.", "For light polarised along a, the ε₂ of the transitions between bands is already over 1 at 0.3 eV, the lowest energy that is looked at, so no onset is given. A clear window, in which it stays under 1 just above the plasmon, is looked for only where the plasmon lies under 5 eV.", "At 633 nm, by axis, ε is −2.6 + 21i along a, −8.9 + 16i along b and −2.1 + 13i along c. Depending on the polarisation, it reflects 57% along a, 63% along b and 50% along c, a contrast of 13 points.", "The absorption of a small sphere of it in water has no strong, clear peak between 0.5 and 5 eV, but rises to 60 μm² per μm³ by 5 eV. The sphere's plasmon needs ε₁ near −3.5 and a small ε₂.", "From 2.32 eV to 5.50 eV, ε₁ is negative for one polarisation and positive for another, and that is the widest of several such stretches. But to count as hyperbolic it has to be larger in size than ε₂ in both, and no such range is 0.05 eV wide. Within that stretch it comes nearest at 2.69 eV, where ε is −2.6 + 11i along a, −1.9 + 6.7i along b and 2.5 + 8.9i along c."]}, "run_times": {"this_property": ["r²SCAN single point with independent-particle optics (16 atoms, 144 k-points, 72-point k-mesh for the optics, 281 bands, k·p interpolation between the k-points): 65 s on 16 vCPUs (Intel Xeon)."]}}